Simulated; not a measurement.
{"formula": "TiSi2O6", "space_group": "Pbca", "property": "electric field gradients and quadrupole couplings", "method": {"name": "r²SCAN", "program": "dft", "known_error": "In our tests on 74 crystals, 83 quadrupole couplings of various elements lay typically 10% from the measured ones, and within 25% four times in five, though small ones can be far off."}, "notes": ["The gradients are for atoms at rest. Vzz is the tensor's principal value of largest size. A coupling is the size of eQVzz/h, for the isotope's tabulated quadrupole moment Q (Stone, IAEA, INDC(NDS)-0833, 2021). A site's number counts its element's sites in the structure's order.", "The remaining notes are on the crystal's structure and ground state.", "In a wide-gap oxide of Ti, V, Nb, Ta, Mo or W, the gap in r²SCAN is typically 0 to 15% below the measured edge of absorption, by our tests."], "caution": "The crystal's structure or ground state is in some doubt; see the notes after the results.", "structure": {"cell": {"a": 4.831, "b": 18.908, "c": 11.119}, "sites": [["Ti", "8c", 0.0188, 0.1257, 0.0108], ["Si", "8c", 0.1526, 0.7401, 0.8309], ["Si", "8c", 0.2815, 0.5074, 0.6705], ["O", "8c", 0.1071, 0.5124, 0.7954], ["O", "8c", 0.1912, 0.6839, 0.3964], ["O", "8c", 0.2023, 0.5724, 0.5829], ["O", "8c", 0.1707, 0.2331, 0.7071], ["O", "8c", 0.2442, 0.6779, 0.9221], ["O", "8c", 0.2181, 0.0672, 0.1051]], "relaxed_in": "r²SCAN", "starting_structure": "a calculated one from the Materials Project"}, "values": {"sites": {"Ti": {"Vzz_1e21_V_per_m2": -1.36, "asymmetry": 0.67, "Vzz_axis": "at 49° to its shortest bond (to O)", "isotope": "49Ti", "quadrupole_coupling_size_MHz": 8.13, "highest_NQR_line_MHz": 1.66}, "Si1": {"Vzz_1e21_V_per_m2": 1.3, "asymmetry": 0.4}, "Si2": {"Vzz_1e21_V_per_m2": 0.81, "asymmetry": 0.04}, "O1": {"Vzz_1e21_V_per_m2": 8.36, "asymmetry": 0.35, "isotope": "17O", "quadrupole_coupling_size_MHz": 5.18, "highest_NQR_line_MHz": 1.52}, "O2": {"Vzz_1e21_V_per_m2": 5.34, "asymmetry": 0.27, "isotope": "17O", "quadrupole_coupling_size_MHz": 3.31, "highest_NQR_line_MHz": 0.978}, "O3": {"Vzz_1e21_V_per_m2": 5.76, "asymmetry": 0.04, "isotope": "17O", "quadrupole_coupling_size_MHz": 3.56, "highest_NQR_line_MHz": 1.07}, "O4": {"Vzz_1e21_V_per_m2": 8.41, "asymmetry": 0.34, "isotope": "17O", "quadrupole_coupling_size_MHz": 5.2, "highest_NQR_line_MHz": 1.53}, "O5": {"Vzz_1e21_V_per_m2": 5.86, "asymmetry": 0.09, "isotope": "17O", "quadrupole_coupling_size_MHz": 3.63, "highest_NQR_line_MHz": 1.09}, "O6": {"Vzz_1e21_V_per_m2": 5.72, "asymmetry": 0.08, "isotope": "17O", "quadrupole_coupling_size_MHz": 3.54, "highest_NQR_line_MHz": 1.06}}}, "ground_state": {"method": "r²SCAN", "program": "dft", "energy_above_hull_meV_per_atom": 57, "magnetic_order": "none"}, "notes_on_the_results": {"notes": ["The remaining notes are on the crystal's structure and ground state.", "The crystal's relaxation moved far from the starting structure.", "Another structure of this formula, one from the Materials Project in space group C2/c, lies 33 meV per atom below the crystal."]}, "run_times": {"this_property": ["r²SCAN single point with electric field gradients (72 atoms, 42 k-points): 37 s on 16 vCPUs (AMD EPYC)."]}}